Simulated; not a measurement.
{"formula": "SrIr4Ge6", "space_group": "I-42m", "property": "orbital make-up of the electronic states", "method": {"name": "r²SCAN, with Löwdin's projections of the states", "program": "our DFT code", "known_error": "In our tests on 61 crystals, our DFT code and VASP agreed within 0.05 eV on a centre and 1 point on a share nine times in ten, but another choice of orbitals often changes a share by 10 to 60% of itself, and typically moves a centre by 0.1 eV, or by 0.3 for an early metal's d and 0.7 for a metal's p."}, "notes": ["Our DFT code projects the states on free atoms' orbitals, made orthogonal by Löwdin's method, and our own script averages over energy, so counts and shares are approximate.", "A shell's centre is the mean energy of the middle 80% of its filled states, over all its element's atoms, and its marks are the means around their 10% and 90% points. Its count includes its share of the bonds, so a formally empty shell has one too.", "Energies are from the Fermi level, and states are counted down to −12 eV, or −17 for Ge 4s and Ge 4p. A shell may have gaps between its marks, so its centre is a mean and needn't be a level. Weight in a distant band can pull a mark far out, and the centre too.", "Densities of states are of both spins, and are converged to about 5%, except beside narrow peaks and in dips. Those at the Fermi level are averaged over about 0.1 eV, so beside a steep edge they take in its tail.", "The rest of the states lies in shells that aren't named, such as most elements' outer s, or in no orbital, as between the atoms. Most metals' empty p shells aren't projected on, so their neighbours' counts and shares take in part of that weight.", "The empty d shell of Sr is projected on for the shares, and not for the counts.", "The d shell of Sr is wide enough to take in part of the neighbours' states, so its weight at the Fermi level can be too high.", "These states are calculated without spin–orbit coupling, which would split Ir 5d."], "values": {"filled_shells": {"Ir 5d": {"electrons_per_atom": 8.1, "centre_eV": -3.66, "lower_mark_eV": -6.6, "upper_mark_eV": -1.8}, "Ge 4s": {"electrons_per_atom": 1.5, "centre_eV": -9.27, "lower_mark_eV": -11.5, "upper_mark_eV": -3.9}, "Ge 4p": {"electrons_per_atom": 2.7, "centre_eV": -4.02, "lower_mark_eV": -7.9, "upper_mark_eV": -1.2}}, "states_at_the_fermi_level_per_eV_per_atom": 0.16, "mean_states_per_eV_per_atom_in_ranges_from_the_fermi_level": {"−1.5 to 0 eV": 0.27, "−0.3 to 0 eV": 0.21, "0 to 0.3 eV": 0.15, "0 to 1.5 eV": 0.38}, "shares_at_the_fermi_level_percent": {"Ge 4p": 50, "Ir 5d": 34, "Sr 4d": 6, "Ge 4s": 5, "the rest": 5}, "states_at_the_fermi_level_per_eV_per_atom_of_its_element": {"Sr 4d": 0.1, "Ir 5d": 0.15, "Ge 4s": 0.016, "Ge 4p": 0.15}}, "structure": {"cell": {"a": 6.663, "c": 8.979}, "sites": [["Sr", "2a", 0, 0, 0], ["Ir", "8i", 0.1782, 0.1782, 0.4119], ["Ge", "4c", 0, 0.5, 0], ["Ge", "8i", 0.1718, 0.1718, 0.6954]], "relaxed_in": "r²SCAN", "starting_structure": "a calculated one from the Open Quantum Materials Database"}, "ground_state": {"method": "r²SCAN", "program": "our DFT code", "energy_above_hull_meV_per_atom": 10, "magnetic_order": "none"}, "notes_on_the_results": {"notes": ["Within 1.5 eV of the Fermi level the density of states, per eV and atom and averaged over about 0.1 eV, is highest (0.72) at −1.10 eV. It stays above half of that from −1.23 to −0.98 eV. Within 1.5 eV of the Fermi level it is lowest (0.12) at −0.80 eV."]}, "run_times": {"this_property": ["Our DFT code, r²SCAN single point with density of states, 2 runs (11 atoms, 8×8×8 k-mesh, 14×14×14 k-mesh for the density of states): 51 to 58 s each on 16 vCPUs (AMD EPYC).", "Of these, the runs added for the analysis of the shells (methods run: r²SCAN) used 14 vCPU-minutes.", "Of these, the runs added for the analysis of the Fermi level (methods run: r²SCAN) used 15 vCPU-minutes.", "A calculation may also rest on runs that weren't added for it."]}}